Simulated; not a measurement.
{"formula": "VS4", "space_group": "C2/c", "property": "Raman spectrum", "method": {"name": "harmonic modes at Γ, from force constants by displacements in r²SCAN+rVV10, and Raman tensors by perturbation theory in PBEsol, with Placzek's formula for a powder's areas at 532 nm and 300 K, off resonance", "program": "The DFT code, with our own scripts for the modes, their symmetries and their areas", "known_error": "In our tests on 11 magnets with a gap, ten of them with a U, half of 62 measured Raman lines were met within 1.2%, and nine in ten within 3.8%."}, "notes": ["Strongest means of largest area. Widths aren't calculated, and a narrow line may stand taller.", "At third order the DFT code takes a magnet only in a GGA without a U, whose gap is usually far too narrow, and the response may then be several times too large. So the lines' areas, the permittivity and any longitudinal frequency are unsettled, and nothing that rests on them counts as a value.", "Only a few kinds of bond are examined in naming a mode's motion, so it may also stretch others.", "Scattering by magnons is left out.", "The remaining notes are on the crystal's structure and ground state.", "Without a U, the gap in r²SCAN+rVV10 of a compound with moments on an open d shell can be several times too narrow.", "r²SCAN+rVV10 can choose the wrong magnetic order, or give one to a crystal that really has none."], "caution": "Some of these results are doubtful; see the notes after them.", "structure": {"cell": {"a": 12.807, "b": 10.345, "c": 6.792, "beta": 110.87}, "sites": [["V", "8f", 0.1259, 0.2486, 0.3759], ["S", "8f", 0.0168, 0.3464, 0.0278], ["S", "8f", 0.0318, 0.1509, 0.0422], ["S", "8f", 0.2225, 0.2021, 0.7443], ["S", "8f", 0.247, 0.0687, 0.5467]], "relaxed_in": "r²SCAN+rVV10", "starting_structure": "a measured one from the Crystallography Open Database"}, "values": {"lines_allowed_by_symmetry": 30, "strongest_line_cm-1": null, "strongest_line_percent_of_area": null, "strongest_line_efficiency_1e-9_per_cm_per_sr": null, "total_efficiency_1e-9_per_cm_per_sr": null, "lines": [{"frequency_cm-1": 50, "symmetry": "Bg", "area_percent_of_strongest": null, "kinetic_energy_and_motion": "S 99%; shifts S₂ groups"}, {"frequency_cm-1": 86, "symmetry": "Ag", "area_percent_of_strongest": null, "kinetic_energy_and_motion": "S 77%, V 23%; shifts S₂ groups"}, {"frequency_cm-1": 90, "symmetry": "Bg", "area_percent_of_strongest": null, "kinetic_energy_and_motion": "S 75%, V 25%; shifts S₂ groups"}, {"frequency_cm-1": 114, "symmetry": "Ag", "area_percent_of_strongest": null, "kinetic_energy_and_motion": "S 100%; shifts S₂ groups"}, {"frequency_cm-1": 142, "symmetry": "Bg", "area_percent_of_strongest": null, "kinetic_energy_and_motion": "S 85%; shifts S₂ groups"}, {"frequency_cm-1": 155, "symmetry": "Bg", "area_percent_of_strongest": null, "kinetic_energy_and_motion": "S 82%, V 18%; shifts S₂ groups"}, {"frequency_cm-1": 164, "symmetry": "Ag", "area_percent_of_strongest": null, "kinetic_energy_and_motion": "S 54%, V 46%"}, {"frequency_cm-1": 164, "symmetry": "Bg", "area_percent_of_strongest": null, "kinetic_energy_and_motion": "S 74%, V 26%"}, {"frequency_cm-1": 187, "symmetry": "Ag", "area_percent_of_strongest": null, "kinetic_energy_and_motion": "S 89%; shifts S₂ groups"}, {"frequency_cm-1": 200, "symmetry": "Ag", "area_percent_of_strongest": null, "kinetic_energy_and_motion": "S 90%; shifts S₂ groups"}, {"frequency_cm-1": 213, "symmetry": "Bg", "area_percent_of_strongest": null, "kinetic_energy_and_motion": "S 97%; turns S₂ groups"}, {"frequency_cm-1": 214, "symmetry": "Ag", "area_percent_of_strongest": null, "kinetic_energy_and_motion": "S 75%, V 25%"}, {"frequency_cm-1": 224, "symmetry": "Ag", "area_percent_of_strongest": null, "kinetic_energy_and_motion": "S 99%; turns S₂ groups"}, {"frequency_cm-1": 231, "symmetry": "Bg", "area_percent_of_strongest": null, "kinetic_energy_and_motion": "S 93%; stretches V–S"}, {"frequency_cm-1": 242, "symmetry": "Ag", "area_percent_of_strongest": null, "kinetic_energy_and_motion": "S 97%; turns S₂ groups"}, {"frequency_cm-1": 247, "symmetry": "Bg", "area_percent_of_strongest": null, "kinetic_energy_and_motion": "S 99%; turns S₂ groups"}, {"frequency_cm-1": 250, "symmetry": "Ag", "area_percent_of_strongest": null, "kinetic_energy_and_motion": "S 99%; turns S₂ groups"}, {"frequency_cm-1": 259, "symmetry": "Bg", "area_percent_of_strongest": null, "kinetic_energy_and_motion": "S 97%; turns S₂ groups"}, {"frequency_cm-1": 272, "symmetry": "Bg", "area_percent_of_strongest": null, "kinetic_energy_and_motion": "S 100%; shifts S₂ groups"}, {"frequency_cm-1": 291, "symmetry": "Ag", "area_percent_of_strongest": null, "kinetic_energy_and_motion": "S 99%; shifts S₂ groups"}, {"frequency_cm-1": 330, "symmetry": "Ag", "area_percent_of_strongest": null, "kinetic_energy_and_motion": "S 51%, V 49%; stretches V–S"}, {"frequency_cm-1": 346, "symmetry": "Bg", "area_percent_of_strongest": null, "kinetic_energy_and_motion": "V 72%, S 28%; stretches V–S"}, {"frequency_cm-1": 352, "symmetry": "Ag", "area_percent_of_strongest": null, "kinetic_energy_and_motion": "V 71%, S 29%; stretches V–S"}, {"frequency_cm-1": 354, "symmetry": "Bg", "area_percent_of_strongest": null, "kinetic_energy_and_motion": "V 60%, S 40%; stretches V–S"}, {"frequency_cm-1": 384, "symmetry": "Bg", "area_percent_of_strongest": null, "kinetic_energy_and_motion": "V 67%, S 33%; stretches V–S"}, {"frequency_cm-1": 399, "symmetry": "Ag", "area_percent_of_strongest": null, "kinetic_energy_and_motion": "V 57%, S 43%; stretches V–S"}, {"frequency_cm-1": 548, "symmetry": "Bg", "area_percent_of_strongest": null, "kinetic_energy_and_motion": "S 98%; stretches S–S"}, {"frequency_cm-1": 554, "symmetry": "Ag", "area_percent_of_strongest": null, "kinetic_energy_and_motion": "S 98%; stretches S–S"}, {"frequency_cm-1": 569, "symmetry": "Ag", "area_percent_of_strongest": null, "kinetic_energy_and_motion": "S 100%; stretches S–S"}, {"frequency_cm-1": 569, "symmetry": "Bg", "area_percent_of_strongest": null, "kinetic_energy_and_motion": "S 99%; stretches S–S"}], "optical_modes_by_where_symmetry_allows_them": {"Raman": "15Ag + 15Bg", "infrared": "14Au + 13Bu"}, "mean_electronic_permittivity_in_PBEsol": null}, "ground_state": {"method": "r²SCAN+rVV10", "program": "dft", "energy_above_hull_meV_per_atom": 0, "magnetic_order": "antiferromagnetic"}, "notes_on_the_results": {"notes": ["By the unsettled areas, the line of largest area, at 164 cm⁻¹ and of symmetry Ag, has an efficiency of 30022 × 10⁻⁹ per cm and steradian, and 40% of the area of all the lines. Together, they have 74211 × 10⁻⁹ per cm and steradian.", "In the vibration at 164 cm⁻¹, with the largest move of an atom taken as 0.1 Å, the first-order changes of length include −0.03 to +0.04 Å for V–S (2.38 to 2.49 Å long, and changing most at 2.49).", "With a least direct gap of only 0.68 eV in PBEsol, the Raman strengths are rough, and in our test a gap of 1.2 eV gave ZnO the wrong strongest line. They grow fast as a gap narrows, so any error in the gap shows in them, and a laser of 2.33 eV that is near the real gap, or above it, gives other strengths, by resonance.", "A separate calculation of its harmonic spectrum, by frozen waves, found no imaginary mode at its own wavevectors."]}, "run_times": {"this_property": ["r²SCAN+rVV10 finite-difference Γ-point phonons with their ground state, 2 runs (40 atoms, spin-polarised): 2.3 h (36 k-points) and 5.2 h (112 k-points) on 16 vCPUs (AMD EPYC).", "PBEsol single point, 2 runs (40 atoms, spin-polarised): 13 s (16 k-points) and 18 s (54 k-points) on 16 vCPUs (AMD EPYC).", "PBEsol DFPT Raman tensors and χ⁽²⁾ with their ground state (40 atoms, 24 k-points, 360-point k-mesh for the field's response in a reduced basis, spin-polarised): 5.6 h on 32 vCPUs (Intel Xeon).", "PBEsol single point with band energies, 3 runs (40 atoms, 54 k-points, spin-polarised): from 24 s (bands at 8 k-points) to 93 s (bands at 77 k-points) on 16 vCPUs (AMD EPYC), summing to 3.0 min.", "Together these used 300 vCPU-hours."]}}